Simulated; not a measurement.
{"formula": "Sr2Zr7O16", "space_group": "R-3", "property": "point defect", "of": {"defect": "Li on Sr's site"}, "method": {"name": "HSE06 supercell at one k-point, with the atoms held where r²SCAN left them after a search in PBEsol, and corrected for its size", "program": "VASP 6.6.1, with our DFT code for the band gap and the permittivities, and pydefect 0.10.1 for the correction"}, "notes": ["Charges from +3 to −1 were calculated, in a supercell of 75 atoms whose images lie 9.7 Å apart. There, at one mean-value k-point, away from Γ, VASP relaxed 18 defect structures with PBEsol, and then, with r²SCAN, the best at each charge that the defect held. A relaxation stops, often at its first step in the second functional, once it is predicted to gain under 4 meV more in the first or 8 meV in the second, and that gain is counted. One that runs out of steps may have up to 50 meV left. The size correction (after Kumagai and Oba) uses a static permittivity of 20 to 22 by axis.", "This Li has no valence electron left to give once the defect's charge is −1, so at +1 the further holes are on the host's atoms. Only the nearest neighbours are listed, so longer bonds may be left out.", "The remaining notes are on the crystal's structure and ground state.", "The gap in r²SCAN is typically 20 to 30% too narrow, by our tests."], "caution": "Some of these results are doubtful; see the notes after them.", "values": {"host_band_gap_eV": 5.67, "stable_charges": [2, 1, -1], "transition_levels": [{"charges": "+2/+1", "above_valence_band_eV": 1.01, "below_conduction_band_eV": 4.66}, {"charges": "+1/-1", "above_valence_band_eV": 1.44, "below_conduction_band_eV": 4.23}]}, "structure": {"cell": {"a": 6.417, "c": 26.833}, "sites": [["Sr", "6c", 0, 0, 0.3335], ["Zr", "3a", 0, 0, 0], ["Zr", "18f", 0.0015, 0.3715, 0.885], ["O", "6c", 0, 0, 0.2367], ["O", "6c", 0, 0, 0.4283], ["O", "18f", 0.0057, 0.2802, 0.9577], ["O", "18f", 0.0135, 0.2898, 0.1367]], "relaxed_in": "r²SCAN", "starting_structure": "a calculated one from the Materials Project"}, "ground_state": {"method": "r²SCAN", "program": "our DFT code", "energy_above_hull_meV_per_atom": 0, "magnetic_order": "none"}, "notes_on_the_results": {"notes": ["VASP then ran HSE06 on five of the defect's structures and on the perfect cell, with the atoms held. Those are the states that were stable in r²SCAN or might become so, and the hybrid hasn't tested any other charge. The valence-band top is the perfect cell's highest level, moved by r²SCAN's step from its k-point to the true top, and the gap of 5.7 eV is HSE06's by our DFT code.", "As the Fermi level rises through the gap, the defect's charge goes from +2 to +1, then −1. (+2/+1) lies 1.01 eV above the valence-band top and 4.66 eV below the conduction-band bottom. (+1/−1) lies 1.44 eV above the valence-band top and 4.23 eV below the conduction-band bottom. It takes more than one electron at once (negative U), and there the charge 0 lies 0.66 eV higher.", "Counting from the valence-band top, the study from r²SCAN's energies, in the same gap, has (+2/+1) at 0.99 eV; (+1/−1) at 1.31 eV.", "At a charge of −1, it has 4 O at 2.08 to 2.51 Å, where Sr had 8 O at 2.54 to 2.62 Å (of which 4 O are now 2.97 to 3.33 Å away), and lies 0.7 Å off the site. At a charge of +1, it has 4 O at 2.03 to 2.24 Å, where Sr had 8 O at 2.54 to 2.62 Å (of which 4 O are now 2.84 to 3.21 Å away), and lies 0.6 Å off the site, and one O atom has moved 1.8 Å off its site, and two O have formed a bond of 1.50 Å. At a charge of +2, with one unpaired electron and 92% of the atoms' spin on two O, it has 5 O at 1.99 to 2.65 Å, where Sr had 8 O at 2.54 to 2.62 Å (of which 3 O are now 2.94 to 3.12 Å away), and lies 0.7 Å off the site, and one O atom has moved 1.7 Å off its site, and two O have formed a bond of 1.35 Å.", "At a charge of +2, HSE06 leaves a force of 1.2 eV/Å, net of any in the perfect cell, on an atom, so that state might gain up to some tenths of an eV by relaxing.", "HSE06 often makes so wide a gap too narrow, by a few tenths of an eV or, in the widest, by over 2 eV, so levels may lie further from one edge or both than is given, and one just inside the true gap may be missed."], "on_the_method": {"known_error": "Only two deep acceptors' levels were checked, which were 0.06 and 0.13 eV deeper than measured."}}, "run_times": {"this_property": ["Our DFT code, r²SCAN single point (25 atoms, 32 k-points): 5 s on 4 vCPUs (AMD EPYC 9R45).", "Our DFT code, HSE06 single point with band energies (25 atoms, 25 k-points, bands at 3 k-points): 96 s on 16 vCPUs (AMD EPYC).", "Our DFT code, r²SCAN single point with band energies (25 atoms, 81 k-points, bands at 4 k-points): 15 s on 4 vCPUs (Intel Xeon 6975P-C).", "Our DFT code, r²SCAN DFPT Γ-point phonons, permittivity and Born charges with their ground state (25 atoms, 32 k-points, further k-points of its own for the field's response): 51 s on 16 vCPUs (AMD EPYC).", "pydefect, finite-size charge corrections, 34 runs: 2 to 4 s each on 4 vCPUs, summing to 88 s.", "Its runs, timed or not, include those on the perfect crystal, and the semilocal search for the defect's structures."]}}